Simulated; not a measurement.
{"title": "BH₃(g) → BH₂* + H*, at the two atoms of one dimer (bare Ge and bare Ge) on otherwise H-covered Si(001)-2×1", "sort": "dissociative adsorption", "process": "epitaxy on Si from the vapour, or its doping, pretreatment or contamination", "equation": "BH₃(g) → BH₂* + H*", "surface": "H-covered Si(001)-2×1: rows of dimers, eight to a cell. Each dangling bond bears H, except at the reacting site. The site is the two atoms of one dimer (Ge and Ge), which are bare. What it costs to uncover a site isn't counted. In the equation, * marks a group on the surface.", "molecules": ["borane"], "series": [{"series": "dissociative adsorption, as the site's atoms change (reaction: BH₃(g) → BH₂* + H*; crystal: Si; face: (001)-2×1; cover of the other sites: H; site: the two atoms of one dimer)", "what_changes": "the site's atoms", "here": "at the two atoms of one dimer (bare Ge and bare Ge)"}, {"series": "dissociative adsorption, as the reaction changes (crystal: Si; face: (001)-2×1; cover of the other sites: H; at the two atoms of one dimer (bare Ge and bare Ge))", "what_changes": "the reaction", "here": "BH₃(g) → BH₂* + H*"}, {"series": "dissociative adsorption, as the cover of the other sites changes (reaction: BH₃(g) → BH₂* + H*; crystal: Si; face: (001)-2×1; at the two atoms of one dimer (bare Ge and bare Ge))", "what_changes": "the cover of the other sites", "here": "H"}, {"series": "dissociative adsorption, as the face changes (reaction: BH₃(g) → BH₂* + H*; crystal: Si; cover of the other sites: H; site's atoms: Ge and Ge)", "what_changes": "the face", "here": "(001)-2×1, at the two atoms of one dimer (bare Ge and bare Ge)"}], "method": {"slab": "The slab has 7 atomic layers, and was built at the bulk's r²SCAN+rVV10 lattice constants. Its lowest two layers are held, as is the underside's ending of H. The top's reconstruction and cover were chosen, and weren't tested against others. For this record DFT relaxed all but the 64 held atoms of the slab's 158 (Ge₂Si₁₁₀H₄₆), in a periodic cell of 15.37 by 15.37 Å at 90° (2.36 nm²) that is 25 Å high.", "dft": "Plane-wave PAW DFT in our DFT code, with a cutoff of 510 eV (around which the plane waves fade out), the single k-point (0.25, 0.25), Gaussian smearing of 0.02 eV and a dipole correction. Each gas is one molecule in a box, at the same cutoff. Structures were converged on r²SCAN+rVV10's own forces, to 0.03 eV/Å unless a doubt says otherwise, by our optimiser, in which a learned potential only chooses the next point. Each energy is then a single point with a search for lower electronic states, magnetic ones included. The values in HSE06-D3(BJ), rev-vdW-DF2, RPBE and ωB97M-V are such single points on r²SCAN+rVV10's structures, and not those methods' own minima or saddles. RPBE has no dispersion term, so can put a state that dispersion binds, as it does a large adsorbed molecule, far too high.", "search": "Paths were searched with the potential PET-MAD (PET-MAD-S 1.6, learned from r²SCAN without spin), with D3(BJ) added. From 2 choices of reacting atoms it relaxed 107 poses with the bonds half made, tried to climb from 13 of them to saddles, and drove the bonds from 10 other starts, and found 11 paths, repeats included. 3 of the lowest paths were then tried in DFT. The record gives one that runs downhill from the gas if there is one, and otherwise the lowest, preferring those without side reactions. Each saddle has a negative curvature in DFT, and was followed down on both sides. A lower path, or another reaction altogether, may exist. Any barrier between the gas and the path's start wasn't searched for in DFT.", "clusters": "A value “on a cluster” is the slab's in ωB97M-V, plus the named method's less ωB97M-V's on H15BGe2Si7, which is cut from each structure around the reacting atoms, with H on its 12 cut bonds. A gas is its own cluster. Those runs are our DFT code's, all-electron and scalar-relativistic, with the functionals in x2c-TZVPPall with added diffuse functions, and with no counterpoise correction. CCSD(T) is on restricted Hartree–Fock orbitals, with a frozen core and frozen natural orbitals, in x2c-TZVPPall, and MP2 adds the step to x2c-QZVPPall with diffuse functions, without extrapolating. Whatever the cluster leaves out, such as most of a molecule's binding by dispersion, stays the hybrid's. As a test of the cut, the change from r²SCAN+rVV10 to ωB97M-V in the reaction energy differs by 0.04 eV between cluster and slab, or 2% of that value.", "zero_point_terms": "They are harmonic, from the vibrations of 10 atoms at and around the reacting bonds, with all the others held. Each is for r²SCAN+rVV10's own states, and needn't suit a method whose value is between others.", "warnings": "The optimiser's points go through the program's interface for dynamics, which can warn of a trajectory's energy whenever the search jumps to an unrelated structure. A real change of electronic state at a given structure shows against its single point, and is then listed as a doubt."}, "known_errors": ["This sort of step missed our check against measurements. Against 3 measured activation energies of hydrides' and HCl's sticking on Si(001) and Ge(001), with zero-point terms added and the lowest of our mechanisms for each, r²SCAN+rVV10 was off by 0.33 eV on average (98% of their mean size), and too low in each. On the same structures the error was 0.26 eV (77%) in HSE06-D3(BJ), 0.21 eV (62%) in rev-vdW-DF2, 0.19 eV (57%) in RPBE. An apparent activation energy of sticking is only a rough measure of the saddle's energy from the gas.", "In 94 random steps of this kind, a second search with two to four times the tries found a path more than 0.1 eV lower, or one with no barrier, in 6, where barriers averaged 1.0 eV. Six slower ones hadn't ended, and neither search can find a mechanism that wasn't among its routes.", "On our structures, mostly of non-metals, VASP's single points repeated 133 of r²SCAN+rVV10's barriers to 0.008 eV on average (1% of their mean size), and 159 reaction energies to 0.012 eV (1%). A finer k-mesh moved such values by under 0.01 eV on average (under 1%), and by 0.17 eV at most.", "Energies are electronic ones, extrapolated to no smearing, with no zero-point, thermal or entropy terms and no spin–orbit coupling. They hold for this slab and coverage, and the slab's size wasn't varied for this case."], "reacting_bonds": {"site_and_mechanism": "BH₂ goes to a surface Ge atom and H to the other", "bonds_to_form": ["B159–Ge12", "H160–Ge11"], "bonds_to_break": ["B159–H160"]}, "outcome": "One saddle was found on the path.", "values": [{"quantity": "barrier", "definition": "The energy of the saddle less that of the path's start.", "eV": {"r²SCAN+rVV10": 0.06, "CCSD(T) on a cluster": 0.0, "HSE06-D3(BJ)": 0.06, "rev-vdW-DF2": 0.08, "RPBE": 0.09, "ωB97M-V": 0.0}, "agreement": "The slab's 4 methods with dispersion span 0.08 eV.", "zero_point_term_to_add_eV": {"r²SCAN+rVV10": -0.04}}, {"quantity": "saddle's energy from the gas", "definition": "The energy of the saddle less that of the reactants apart. It's negative where the saddle lies below the gas's level.", "eV": {"r²SCAN+rVV10": -1.6, "CCSD(T) on a cluster": -1.54, "HSE06-D3(BJ)": -1.59, "rev-vdW-DF2": -1.29, "RPBE": -0.95, "ωB97M-V": -1.55}, "agreement": "The slab's 4 methods with dispersion agree on the sign, and span 0.31 eV, or 19% of r²SCAN+rVV10's value. RPBE, without dispersion, has the same sign as r²SCAN+rVV10.", "zero_point_term_to_add_eV": {"r²SCAN+rVV10": 0.05}}, {"quantity": "reverse barrier", "definition": "The energy of the saddle less that of the path's end.", "eV": {"r²SCAN+rVV10": 0.21, "CCSD(T) on a cluster": 0.15, "HSE06-D3(BJ)": 0.22, "rev-vdW-DF2": 0.27, "RPBE": 0.25, "ωB97M-V": 0.18}, "agreement": "The slab's 4 methods with dispersion span 0.09 eV, or 43% of r²SCAN+rVV10's value.", "zero_point_term_to_add_eV": {"r²SCAN+rVV10": -0.02}}, {"quantity": "adsorption energy", "definition": "The energy of the path's start less that of the reactants apart. It's negative where the gas binds. In that state Ge12–B159 formed already, though none of the step's bonds has parted. Only places near the reacting sites were searched.", "eV": {"r²SCAN+rVV10": -1.66, "CCSD(T) on a cluster": -1.54, "HSE06-D3(BJ)": -1.65, "rev-vdW-DF2": -1.37, "RPBE": -1.04, "ωB97M-V": -1.54}, "agreement": "The slab's 4 methods with dispersion agree on the sign, and span 0.29 eV, or 17% of r²SCAN+rVV10's value. RPBE, without dispersion, has the same sign as r²SCAN+rVV10.", "zero_point_term_to_add_eV": {"r²SCAN+rVV10": 0.09}}, {"quantity": "reaction energy", "definition": "The energy of the path's end less that of the reactants apart. It's negative where the step releases energy. The product is the minimum in which this path ends, and may not be the lowest.", "eV": {"r²SCAN+rVV10": -1.82, "CCSD(T) on a cluster": -1.69, "HSE06-D3(BJ)": -1.81, "rev-vdW-DF2": -1.56, "RPBE": -1.2, "ωB97M-V": -1.72}, "agreement": "The slab's 4 methods with dispersion agree on the sign, and span 0.26 eV, or 14% of r²SCAN+rVV10's value. RPBE, without dispersion, has the same sign as r²SCAN+rVV10.", "zero_point_term_to_add_eV": {"r²SCAN+rVV10": 0.07}}], "rate_constants": {"about": "log₁₀ of rates in s⁻¹ over one saddle at one site, by harmonic transition-state theory. Each takes its method's energies, and r²SCAN+rVV10's quantum vibrations of the atoms that the zero-point terms cover, with those under 50 cm⁻¹ raised to that. The spread is that of the methods with dispersion. It isn't the whole error, since tunnelling, other paths, anharmonic motion and the other atoms' entropy are left out. None is given where a barrier is too low for the theory, or from a molecule that the method binds by under 3kT. They haven't been checked against measurements, and aren't rates of growth or etching.", "tables": [{"of": "Backwards from the path's end over the saddle.", "rates": [{"celsius": 400, "log10_per_second": {"r²SCAN+rVV10": 11.3, "CCSD(T) on a cluster": 11.9, "HSE06-D3(BJ)": 11.3, "rev-vdW-DF2": 10.9, "RPBE": 11.1, "ωB97M-V": 11.6}, "spread_in_decades": 1.0}, {"celsius": 600, "log10_per_second": {"r²SCAN+rVV10": 11.7, "CCSD(T) on a cluster": 12.1, "HSE06-D3(BJ)": 11.7, "rev-vdW-DF2": 11.4, "RPBE": 11.5, "ωB97M-V": 11.9}, "spread_in_decades": 0.7}, {"celsius": 800, "log10_per_second": {"r²SCAN+rVV10": 11.9, "CCSD(T) on a cluster": 12.3, "HSE06-D3(BJ)": 11.9, "rev-vdW-DF2": 11.7, "RPBE": 11.8, "ωB97M-V": 12.1}, "spread_in_decades": 0.6}, {"celsius": 1000, "log10_per_second": {"r²SCAN+rVV10": 12.1, "CCSD(T) on a cluster": 12.4, "HSE06-D3(BJ)": 12.1, "rev-vdW-DF2": 11.9, "RPBE": 11.9, "ωB97M-V": 12.2}, "spread_in_decades": 0.5}]}]}, "states": {"about": "All of these are r²SCAN+rVV10's, unless a key names another method. An atom's number is its place in the cell, and a bonded neighbour is any atom within about 1.3 times the sum of the covalent radii, which at a saddle can be a mere contact. Energies count from the surface before the step, with any arriving gas far away. An imaginary wavenumber is from DFT's curvature along a direction that the optimiser's model gave, so its size is a lower limit. Stiff vibrations are the harmonic ones above 1300 cm⁻¹, of the atoms around the reacting bonds alone. Bader's charges are left out where their basins were doubtful, and on a slab with covalent bonds between like atoms, where their signs can mislead. Löwdin's are on another scale, and are too positive by the electrons that their orbitals miss, as their mean shows. A slab's gap and edges are those of the whole thin slab at its k-points, surface states and underside included, so they aren't the material's own. Those points omit Γ, so they can overstate even the slab's gap, and serve only to compare states. Where a molecule has no bound empty level, its LUMO is a state of its box. The dipole is the whole cell's, and is positive where its positive end is on top.", "in_order": [{"state": "the surface before the step", "is": "a minimum", "bonded_neighbours_Å": {"Ge11": "Si23 2.38, Si27 2.38, Ge12 2.48", "Ge12": "Si24 2.47, Si28 2.47, Ge11 2.48"}, "loewdin_charges_e": {"Ge11": 0.19, "Ge12": -0.16, "mean of all atoms": 0.04}, "gap_eV": {"r²SCAN+rVV10": 1.22, "HSE06-D3(BJ)": 1.64}, "band_edges_from_the_vacuum_eV": {"r²SCAN+rVV10": {"highest_filled": -5.28, "lowest_empty": -4.06}, "HSE06-D3(BJ)": {"highest_filled": -5.48, "lowest_empty": -3.83}}, "dipole_e_Å": 0.16}, {"state": "the arriving gas", "is": "a molecule of BH₃", "lengths_Å": {"B159–H160": 1.19}, "stiff_vibrations_per_cm": [2560, 2691, 2692], "bonded_neighbours_Å": {"B159": "H161 1.19, H162 1.19, H160 1.19", "H160": "B159 1.19"}, "loewdin_charges_e": {"B159": 0.02, "H160": 0.06, "mean of all atoms": 0.05}, "homo_lumo_gap_eV": {"r²SCAN+rVV10": 6.27, "HSE06-D3(BJ)": 7.17}}, {"state": "the path's start", "is": "a minimum", "energy_eV": -1.66, "lengths_Å": {"B159–Ge12": 2.12, "H160–Ge11": 1.69, "B159–H160": 1.41}, "stiff_vibrations_per_cm": [1329, 1579, 2531, 2637], "bonded_neighbours_Å": {"Ge11": "H160 1.69, B159 2.34, Si23 2.37, Si27 2.37, Ge12 2.50", "Ge12": "B159 2.12, Si24 2.39, Si28 2.39, Ge11 2.50", "B159": "H162 1.20, H161 1.20, H160 1.41, Ge12 2.12, Ge11 2.34", "H160": "B159 1.41, Ge11 1.69"}, "loewdin_charges_e": {"Ge11": 0.21, "Ge12": 0.05, "B159": -0.43, "H160": 0.1, "mean of all atoms": 0.04}, "gap_eV": {"r²SCAN+rVV10": 1.89, "HSE06-D3(BJ)": 2.3}, "dipole_e_Å": 0.08, "other_bonds_since_the_reactants": "Ge11–B159 formed"}, {"state": "the saddle", "is": "a saddle", "energy_eV": -1.6, "lengths_Å": {"B159–Ge12": 2.04, "H160–Ge11": 1.59, "B159–H160": 1.8}, "angles_deg": {"H160–B159–Ge12": 110, "B159–H160–Ge11": 92}, "imaginary_wavenumber_per_cm": 385, "stiff_vibrations_per_cm": [1873, 2558, 2667], "bonded_neighbours_Å": {"Ge11": "H160 1.59, Si23 2.37, Si27 2.37, B159 2.44, Ge12 2.56", "Ge12": "B159 2.04, Si24 2.39, Si28 2.39, Ge11 2.56", "B159": "H161 1.19, H162 1.19, Ge12 2.04, Ge11 2.44", "H160": "Ge11 1.59"}, "loewdin_charges_e": {"Ge11": 0.12, "Ge12": 0.08, "B159": -0.34, "H160": 0.06, "mean of all atoms": 0.04}, "gap_eV": {"r²SCAN+rVV10": 1.98, "HSE06-D3(BJ)": 2.43}, "dipole_e_Å": 0.11}, {"state": "the path's end", "is": "a minimum", "energy_eV": -1.82, "lengths_Å": {"B159–Ge12": 1.98, "H160–Ge11": 1.54, "B159–H160": 2.89}, "stiff_vibrations_per_cm": [2014, 2513, 2600], "bonded_neighbours_Å": {"Ge11": "H160 1.54, B159 2.19, Si27 2.39, Si23 2.39, Ge12 3.03", "Ge12": "B159 1.98, Si24 2.38, Si28 2.38, Ge11 3.03", "B159": "H162 1.20, H161 1.20, Ge12 1.98, Ge11 2.19", "H160": "Ge11 1.54"}, "loewdin_charges_e": {"Ge11": 0.19, "Ge12": 0.35, "B159": -0.57, "H160": -0.01, "mean of all atoms": 0.04}, "gap_eV": {"r²SCAN+rVV10": 1.64, "HSE06-D3(BJ)": 2.13}, "dipole_e_Å": 0.01, "other_bonds_since_the_reactants": "Ge11–B159 formed"}]}, "structures": {"about": "Positions in Å of the reacting groups and the atoms that hold them, with the vacuum along +z. The slab is periodic in its plane, so two bonded atoms may be printed a cell apart. The minima and saddles are r²SCAN+rVV10's.", "the path's start": "Ge11 8.53 7.69 14.76; Ge12 11.01 7.69 15.12; Si23 7.79 5.67 13.75; Si24 11.42 5.74 13.79; Si27 7.79 9.71 13.75; Si28 11.42 9.63 13.79; B159 9.70 7.69 16.78; H160 8.34 7.69 16.43; H161 9.73 8.74 17.36; H162 9.73 6.64 17.36", "the saddle": "Ge11 8.42 7.69 14.88; Ge12 10.98 7.69 15.07; Si23 7.80 5.69 13.76; Si24 11.42 5.73 13.78; Si27 7.80 9.69 13.76; Si28 11.42 9.64 13.78; B159 9.91 7.69 16.81; H160 8.14 7.69 16.44; H161 9.78 8.74 17.37; H162 9.79 6.64 17.37", "the path's end": "Ge11 7.99 7.69 15.16; Ge12 11.02 7.69 15.05; Si23 7.76 5.75 13.78; Si24 11.46 5.73 13.76; Si27 7.76 9.62 13.78; Si28 11.46 9.65 13.76; B159 9.71 7.69 16.53; H160 6.84 7.69 16.18; H161 9.59 8.73 17.11; H162 9.59 6.65 17.11"}, "run_times": ["relaxations with the learned potential PET-MAD and D3(BJ) (158 atoms): 49 s on 8 vCPUs (AMD EPYC).", "search for the step's paths with the learned potential PET-MAD and D3(BJ) (162 atoms): 2,535 s on 16 vCPUs (AMD EPYC).", "r²SCAN+rVV10 relaxation in our DFT code, with the learned potential PET-MAD choosing the steps, 3 runs (158 to 162 atoms): 53 to 70 s each on 16 vCPUs (AMD EPYC).", "r²SCAN+rVV10 single point in our DFT code, with a search for lower electronic states, 6 runs (158 to 162 atoms): 80 to 122 s each on 16 vCPUs (AMD EPYC).", "r²SCAN+rVV10 relaxation of a molecule in our DFT code, with the learned potential PET-MAD choosing the steps (4 atoms): 18 s on 8 vCPUs (AMD EPYC).", "r²SCAN+rVV10 single point of a molecule in our DFT code, with a search for lower electronic states (4 atoms): 20 s on 8 vCPUs (AMD EPYC).", "r²SCAN+rVV10 search for saddles and their ends in our DFT code, with the learned potential PET-MAD choosing the steps (162 atoms): 737 s on 16 vCPUs (AMD EPYC).", "rev-vdW-DF2 single point of a molecule in our DFT code, with a search for lower electronic states (4 atoms): 9 s on 8 vCPUs (AMD EPYC).", "RPBE single point of a molecule in our DFT code, with a search for lower electronic states (4 atoms): 6 s on 8 vCPUs (AMD EPYC).", "HSE06-D3(BJ) single point of a molecule in our DFT code, with a search for lower electronic states (4 atoms): 12 s on 8 vCPUs (AMD EPYC).", "ωB97M-V single point of a molecule in our DFT code, with a search for lower electronic states (4 atoms): 25 s on 8 vCPUs (AMD EPYC).", "rev-vdW-DF2 single point in our DFT code, with a search for lower electronic states (158 atoms): 59 s on 16 vCPUs (AMD EPYC).", "RPBE single point in our DFT code, with a search for lower electronic states (158 atoms): 41 s on 16 vCPUs (AMD EPYC).", "HSE06-D3(BJ) single point in our DFT code, with a search for lower electronic states (158 atoms): 26 s on one H200.", "ωB97M-V single point in our DFT code, with a search for lower electronic states (158 atoms): 66 s on one H200.", "rev-vdW-DF2 single points on 3 structures in our DFT code, with a search for lower electronic states (162 atoms): 196 s on 16 vCPUs (AMD EPYC).", "RPBE single points on 3 structures in our DFT code, with a search for lower electronic states (162 atoms): 156 s on 16 vCPUs (AMD EPYC).", "HSE06-D3(BJ) single points on 3 structures in our DFT code, with a search for lower electronic states (162 atoms): 64 s on one H200.", "ωB97M-V single points on 3 structures in our DFT code, with a search for lower electronic states (162 atoms): 201 s on one H200.", "r²SCAN+rVV10 force constants by finite differences in our DFT code, 4 runs (158 to 162 atoms): 310 to 738 s each on 16 vCPUs (AMD EPYC).", "r²SCAN+rVV10 force constants by finite differences in our DFT code (4 atoms): 39 s on 8 vCPUs (AMD EPYC).", "single points of a molecule or a capped cluster in HSE06-D3(BJ), ωB97M-V, r²SCAN+rVV10, in a triple-zeta basis, in our DFT code, 5 runs (4 to 25 atoms): 3 to 34 s each on 8 vCPUs (AMD EPYC).", "CCSD(T) of a molecule or a capped cluster in a triple-zeta basis, with MP2 in a quadruple-zeta one, in our DFT code, 4 runs (21 to 25 atoms): 72 to 134 s each on 32 vCPUs (AMD EPYC).", "CCSD(T) of a molecule or a capped cluster in a triple-zeta basis, with MP2 in a quadruple-zeta one, in our DFT code (4 atoms): 4 s on 8 vCPUs (AMD EPYC)."]}